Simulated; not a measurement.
{"capacitor": "A film of polar (Pca2₁) Hf₀.₅Zr₀.₅O₂ (001), 8 cation planes thick, at +2% strain, between Ti-ended TiN(111) electrodes", "model": "It's a periodic stack at 0 K, which starts as one domain with abrupt, coherent interfaces, though the search may move their outermost anions. One slab of the electrode joins the film's top to the next image's bottom, which shorts the capacitor. The cell's area is 82.4 Å², each plane has 6 of the film's cations, and the electrodes are strained onto it. The alloy is one ordered arrangement, with the same composition in every layer, so its gap can differ from a random alloy's. The strain is biaxial, and counted from the stress-free polar bulk. Below, the bulk is a crystal that is held at the film's lattice in the plane, and relaxed across it. Unless a change is named, the film starts stoichiometric, with each face ending in half of a plane of O, one for each outermost cation. Polarisation is counted from the cubic fluorite's, with every O kept between its two planes of cations.", "method": "Plane-wave PAW DFT in VASP 6.6.1 at 520 eV, with 2 irreducible k-points, Gaussian smearing of 0.15 eV and no spin. For each face the learned potential PET-MAD proposed structures, from a basin-hopping search of the registry and the outermost atoms' places, at one orientation of the electrode. Where it found several low ones, they were ranked by three DFT steps each, in a film of 6 cation planes whose middle was held as in the bulk. The whole stack's atoms and its third cell vector were then relaxed in r²SCAN+rVV10, with PET-MAD proposing the steps. Every other method is a single point on that structure. A barrier is the distance from the Fermi level to the film's band edge, extrapolated to its outermost cations along the straight line of the electrostatic potential at its middle's atoms, whose slope is the field. In a polar (001) fluorite that line is fitted with a tail from each face, which falls to 31% a plane, so its field is the one that the middle would have without the faces' distortions. r²SCAN+rVV10's edges are those of a crystal that repeats the film's middle, on a Γ-centred mesh and without spin–orbit coupling. Each other method's edges are those, moved by its difference from r²SCAN+rVV10 in the bulk. r²SCAN+rVV10, PBEsol, LDA and RPBE, whose gaps are too small, are each self-consistent in the whole stack, as is TASK, whose gap is wider. The values with HSE06's edges keep r²SCAN+rVV10's potential and Fermi level in the stack. The polarisation is the Berry phase of the crystal that repeats the middle, and the displacement field adds the electrons' response to the film's field, by PBEsol's optical permittivity. A layer's offset is null where it lacks a fifth or more of the bulk's anions. A contact is a pair within 1.2 times the sum of its covalent radii, and isn't a bond where anions lie between two metals.", "known_errors": "These ideal interfaces miss our marks against measured ones, which are rough, oxidised and full of defects. Our 52 barriers with HSE06's edges are a mean of 0.6 eV (28%) off, counting three that we couldn't calculate as wholly wrong, and their changes between electrodes 0.47 eV (94%), with 71% of signs right. In GaN the Fermi level always came out too near the valence band, by up to 1.2 eV. In our own tests, HSE06 in the whole stack differed from its edges alone by a mean of 0.15 eV, and by up to 0.7 (25%). An electrode twice as thick moved two stacks' barriers by up to 0.07 eV (3%), and Quantum ESPRESSO matched VASP's PBEsol barriers to a mean of 0.01 eV (under 1%). The barriers' changes on switching also miss our mark. Eight are a mean of 0.7 eV (130%) from measured ones, which is worse than guessing no change. SrRuO₃'s screening length on BaTiO₃ is 2.1 and 3.4 times two measured ones. An electrode twice as thick moved two stacks' changes by 0.05 eV (14 and 10%). Faces of nearly the same energy can have very different barriers, and the search can miss a lower one. Between HfO₂, Hf₀.₅Zr₀.₅O₂ and ZrO₂ on one electrode, beyond the usual shift between those films, 30% of the barriers differed by over 0.25 eV (14% of their mean), and the worst by 2.5 eV, which can reverse the change on switching. So such a difference may come from the face that was found, and not from the film or electrode.", "numerical_checks": "The relaxation took 11 DFT points, and left a largest force of 0.044 eV/Å. With the faces' tails fitted, r²SCAN+rVV10's voltage across the film, as the top's barrier less the bottom's, is -0.47 V, where a plain line gives -0.50. A single point with spin ended with moments of up to 0.20 µB, on Ti, and an energy 0.027 eV a cell lower. A finer k-mesh moves PBEsol's barriers by up to 0.014 eV (0.4% of its gap), and the voltage across the film from -0.356 to -0.328 V (by 8%). Spin moves r²SCAN+rVV10's barriers by up to 0.042 eV (0.9% of its gap), and the voltage across the film from -0.473 to -0.422 V (by 11%).", "doubts": ["Some of these results are doubtful; see the notes after them."], "the_film's_bulk": {"lattice": "held at the film's in the plane", "atoms_in_its_cell": 12, "that_cell's_r²SCAN+rVV10_edges_A": [5.35, 5.136, 4.998], "angles_deg": [90.0, 90.0, 90.0], "gaps_eV": {"r²SCAN+rVV10": 4.55, "PBEsol": 4.0, "LDA": 3.95, "RPBE": 4.11, "TASK": 5.29, "HSE06": 5.71}, "the_polar_phase's_r²SCAN+rVV10_polarisation_across_the_film_uC_per_cm2": 47.4, "its_PBEsol_optical_permittivity": 5.21}, "the_electrodes": {"crystal": "rock-salt TiN", "face": "Ti-ended TiN(111)", "r²SCAN+rVV10_bulk_a_b_c_A": [4.222, 4.222, 4.222], "principal_strains_to_fit_the_film_percent": [3.5, 3.2], "atomic_planes": 7, "atoms_in_its_first_plane": {"Ti": 10}}, "on_switching": {"about": "The downward state is the upward one inverted. Each polarity has its own lowest interfaces, so these include any change in their bonding or registry, which a real electrode may not follow. The effective screening length is ε₀ times the barrier's change over the displacement field's, and is negative where that bonding outweighs the imperfect screening.", "either_electrode": {"electron_barrier_with_the_polarisation_pointing_away_less_towards_it_eV": {"r²SCAN+rVV10": 0.47, "PBEsol": 0.36, "LDA": 0.31, "RPBE": 0.41, "TASK": 0.75, "the_methods_agree_in_sign": "yes", "PBEsol_on_a_finer_k-mesh": 0.33, "r²SCAN+rVV10_with_spin": 0.42}, "r²SCAN+rVV10_effective_screening_length_A": 0.052}}, "polarised_upwards": {"outcome": "It stays polar, with 88% of the bulk's polarisation across its middle.", "between_the_outermost_cation_planes_A": 17.24, "barriers_at_the_bottom_and_top_eV": {"HSE06's edges on r²SCAN+rVV10's line-up": {"for_electrons": [1.16, 0.69], "for_holes": [4.59, 5.06]}, "r²SCAN+rVV10": {"for_electrons": [0.73, 0.26], "for_holes": [3.86, 4.33]}, "PBEsol": {"for_electrons": [0.63, 0.27], "for_holes": [3.41, 3.77]}, "LDA": {"for_electrons": [0.59, 0.28], "for_holes": [3.4, 3.71]}, "RPBE": {"for_electrons": [0.65, 0.24], "for_holes": [3.5, 3.91]}, "TASK": {"for_electrons": [0.92, 0.17], "for_holes": [4.42, 5.17]}, "PBEsol_on_a_finer_k-mesh": {"for_electrons": [0.61, 0.28], "for_holes": [3.43, 3.76]}, "r²SCAN+rVV10_with_spin": {"for_electrons": [0.69, 0.27], "for_holes": [3.9, 4.32]}}, "upward_field_in_the_film_MV_per_cm": {"r²SCAN+rVV10": -2.7, "PBEsol": -2.1, "LDA": -1.8, "RPBE": -2.3, "TASK": -4.3}, "r²SCAN+rVV10_in_the_middle": {"upward_polarisation_of_its_structure_at_no_field_uC_per_cm2": 41.8, "upward_displacement_field_uC_per_cm2": 40.5, "strain_across_the_film_percent": 0.2}, "r²SCAN+rVV10_cation_planes_from_the_bottom": {"height_A": [0.0, 2.44, 4.95, 7.45, 9.96, 12.46, 14.99, 17.24], "cations'_offset_above_their_layer's_anions_A": [null, 0.23, 0.24, 0.24, 0.24, 0.23, 0.22, null], "that_offset_in_the_bulk_A": [0.27, 0.27, 0.27, 0.27, 0.27, 0.27, 0.27, 0.27], "states_at_the_Fermi_level_per_eV_and_cation": [0.22, 0.017, 0.0029, 0.0019, 0.0077, 0.083, 0.15, 0.31], "nearest_phase_of_each_pair_of_neighbouring_layers": ["polar upwards", "polar upwards", "polar upwards", "polar upwards", "polar upwards", "polar upwards", "polar upwards, but distorted"], "cations'_mean_Bader_charge_e": [2.16, 2.66, 2.67, 2.67, 2.67, 2.66, 2.61, 1.85]}, "r²SCAN+rVV10_interfaces": {"bottom": {"outermost_cations_to_the_electrode's_first_plane_A": 2.74, "that_plane's_buckling_A": 0.19, "outermost_non-metals'_heights_beyond_those_cations_A": {"O": [1.38, 1.39, 1.47, 1.48, 1.62, 1.64]}, "contacts_from_the_film_to_the_electrode": [{"pair": "O–Ti", "per_nm2": 21.8, "shortest_and_mean_A": [2.08, 2.17]}, {"pair": "Zr–Ti", "per_nm2": 12.1, "shortest_and_mean_A": [2.88, 3.39]}, {"pair": "Hf–Ti", "per_nm2": 13.3, "shortest_and_mean_A": [2.96, 3.48]}], "Bader_charge_of_the_electrode's_nearer_half_e_per_nm2": 6.0, "outermost_non-metals'_mean_Bader_charges_e": {"O": -1.41}, "search": "PET-MAD relaxed 192 structures, and DFT tried 4. In J/m² over the chosen one they had 0.02, 0.01, 0.00, 0.08 in r²SCAN+rVV10, roughly, and -0.05, -0.03, 0.00, 0.07 on PET-MAD."}, "top": {"outermost_cations_to_the_electrode's_first_plane_A": 2.6, "that_plane's_buckling_A": 0.25, "outermost_non-metals'_heights_beyond_those_cations_A": {"O": [1.26, 1.26, 1.34, 1.41, 1.5, 1.53]}, "contacts_from_the_film_to_the_electrode": [{"pair": "O–Ti", "per_nm2": 21.8, "shortest_and_mean_A": [2.04, 2.17]}, {"pair": "Zr–Ti", "per_nm2": 12.1, "shortest_and_mean_A": [2.82, 3.2]}, {"pair": "Hf–Ti", "per_nm2": 13.3, "shortest_and_mean_A": [2.91, 3.42]}], "the_film_is_reconstructed_here": "Its atoms under the outermost cations lie up to 0.7 Å from the bulk's sites.", "Bader_charge_of_the_electrode's_nearer_half_e_per_nm2": 5.99, "outermost_non-metals'_mean_Bader_charges_e": {"O": -1.4}, "search": "PET-MAD relaxed 192 structures, and DFT tried 4. In J/m² over the chosen one they had 0.00, 0.05, 0.01, 0.04 in r²SCAN+rVV10, roughly, and 0.00, 0.02, 0.02, 0.03 on PET-MAD."}}, "r²SCAN+rVV10_structure": {"formula": "O96Hf24Zr24Ti40N30", "cell_A": [[5.35, 0.0, 0.0], [0.005, 15.407, 0.0], [0.795, 3.995, 29.575]], "only_these_atoms_are_printed": "those from 0.7 Å inside the outermost cations' planes to 3.7 Å outside", "atoms_x_y_z_A": "Ti 0.85 0.32 -2.83; Ti 3.55 1.87 -2.80; Ti 3.50 14.19 -2.80; Ti 0.83 9.56 -2.77; Ti 3.52 7.92 -2.73; Ti 3.46 4.94 -2.72; Ti 0.74 6.48 -2.72; Ti 0.74 3.36 -2.71; Ti 3.49 11.12 -2.70; Ti 0.69 12.60 -2.64; O 4.47 0.29 -1.64; O 1.77 1.76 -1.62; O 4.22 12.75 -1.48; O 4.43 6.35 -1.47; O 4.26 3.37 -1.39; O 1.51 14.21 -1.38; Zr 2.63 12.72 -0.07; Hf 5.23 4.98 -0.04; Zr 2.62 7.52 -0.02; Zr 2.67 2.55 0.03; Hf 5.35 10.07 0.03; Hf 0.09 15.22 0.08; Hf 5.02 2.31 17.10; Hf 5.21 12.62 17.16; Hf 0.08 7.45 17.23; Zr 2.63 10.28 17.23; Zr 2.46 5.38 17.30; Zr 2.56 15.14 17.42; O 0.67 5.78 18.50; O 3.56 1.35 18.50; O 0.82 15.25 18.58; O 0.63 8.82 18.65; O 3.40 4.20 18.74; O 0.67 2.73 18.77; Ti 1.74 7.38 19.70; Ti 4.38 15.06 19.78; Ti 1.57 13.55 19.80; Ti 4.29 5.81 19.82; Ti 4.23 11.99 19.82; Ti 1.58 10.37 19.84; Ti 4.33 8.94 19.85; Ti 1.59 4.28 19.91; Ti 1.60 1.22 19.93; Ti 4.22 2.78 19.96; N 2.46 11.99 20.88; N 5.14 10.47 20.91; N 5.21 7.38 20.92; N 5.18 13.53 20.93"}}, "notes_on_the_results": {"doubts": ["In this stack, in r²SCAN+rVV10 a band edge at a face is within 0.3 eV of the Fermi level or past it, so carriers may spill into the film and screen it more than they would with the true gap.", "In this stack, the top face's electron barrier hardly rises from PBEsol to r²SCAN+rVV10, though the gap does, so electrons in the film probably pin it, and its value with HSE06's edges may be too high."]}, "run_times": ["r²SCAN+rVV10 relaxation of the film's bulk crystal in VASP, 2 runs (12 atoms): 898 to 974 s each on 32 vCPUs (AMD EPYC).", "r²SCAN+rVV10, PBEsol, LDA, RPBE, TASK band edges of the film's bulk crystal in VASP (12 atoms): 110 s on 32 vCPUs (Intel Xeon).", "HSE06 band edges of the film's bulk crystal in VASP (12 atoms): 2,811 s on 32 vCPUs (AMD EPYC).", "r²SCAN+rVV10 Berry phases and PBEsol optical permittivity of the film's bulk crystal in VASP (12 atoms): 1,101 s on 32 vCPUs (AMD EPYC).", "r²SCAN+rVV10 relaxation of an electrode's bulk crystal in VASP (8 atoms): 752 s on 16 vCPUs (AMD EPYC).", "search for an interface's structure with the learned potential PET-MAD, 2 runs (142 atoms): 628 to 975 s each on 32 vCPUs (AMD EPYC).", "first relaxation of a capacitor with the learned potential PET-MAD, 8 runs (178 to 214 atoms): 24 to 28 s each on 8 vCPUs (AMD EPYC).", "r²SCAN+rVV10 relaxation of a capacitor in VASP, with steps from PET-MAD, 9 runs (178 to 214 atoms): 2,138 to 7,427 s each on 32 vCPUs (AMD EPYC, Intel Xeon).", "r²SCAN+rVV10 single point of a capacitor in VASP, with Bader charges by critic2 (214 atoms): 3,610 s on 32 vCPUs (AMD EPYC).", "PBEsol, LDA, RPBE single points of a capacitor in VASP (214 atoms): 3,082 s on 32 vCPUs (Intel Xeon).", "PBEsol single point of a capacitor in VASP (214 atoms): 3,755 s on 32 vCPUs (AMD EPYC).", "r²SCAN+rVV10 single point of a capacitor with spin in VASP (214 atoms): 4,102 s on 32 vCPUs (AMD EPYC).", "TASK single point of a capacitor in VASP (214 atoms): 1,691 s on 32 vCPUs (Intel Xeon).", "r²SCAN+rVV10 band edges and Berry phase of a crystal that repeats the film's middle in VASP (12 atoms): 92 s on 32 vCPUs (AMD EPYC)."]}